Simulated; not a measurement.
{"formula": "Ce4ThN5H4", "space_group": "I-4", "property": "magnetic ground state among collinear orders", "method": {"name": "r²SCAN", "program": "dft", "known_error": "On compounds of Ce, Yb and the actinides in our tests, it told rightly whether a magnet has a net moment or is an antiferromagnet in 29 of 41, and gave moments to 30 of 43 that have no magnetic order. Its competing phases and elements may have used any of our builds. Put on one zero, their energies agreed within 0.13 meV per atom in nine of ten, but about one magnetic run in fifty ended in another state."}, "notes": ["The moments are spins alone, and a site's is that within a sphere whose radius is about 0.4 of its atom's shortest bond.", "The values with spin–orbit coupling rest on a further run, with no atom moved and the spins started along c. All the others leave it out.", "r²SCAN leaves the 4f electron of trivalent Ce at the Fermi level, which can make an insulator a metal. A partly filled 4f shell has several states in r²SCAN, and a calculation can end in one that is up to 0.1 eV per atom above the lowest."], "caution": "Some of these results are doubtful; see the notes after them.", "structure": {"cell": {"a": 8.638, "c": 5.484}, "sites": [["Ce", "8g", 0.1023, 0.2973, 0.4929], ["Th", "2a", 0, 0, 0], ["N", "2c", 0, 0.5, 0.25], ["N", "8g", 0.1008, 0.7944, 0.7454], ["H", "8g", 0.0997, 0.8001, 0.2522]], "relaxed_in": "r²SCAN", "starting_structure": "a calculated one, made by putting other elements into a structure from the Materials Project or the Crystallography Open Database and relaxing it with the learned potential PET-OMat"}, "values": {"magnetic_order": "ferromagnetic", "kind_of_order_is_decided_in_this_method": false, "net_moment_μB_per_formula_unit": 1.0, "magnetisation_T": 0.057, "site_moments_μB": {"Ce": 0.22}, "with_spin_orbit": {"sizes_of_spin_moments_μB": {"Ce": 0.21}, "net_spin_moment_μB_per_formula_unit": 0.97}, "without_it_on_the_same_k_points": {"sizes_of_spin_moments_μB": {"Ce": 0.22}, "net_spin_moment_μB_per_formula_unit": 1.0}, "list_of_orders": [{"order": "spins opposed in 2/3 of the Ce–Ce pairs at 3.84 Å and none at 5.43 Å", "energy_meV_per_magnetic_atom": -0.1}, {"order": "spins opposed in 2/3 of the Ce–Ce pairs at 3.84 Å and half at 5.43 Å", "energy_meV_per_magnetic_atom": -0.1}, {"order": "spins opposed in 1/3 of the Ce–Ce pairs at 3.84 Å and all at 5.43 Å", "energy_meV_per_magnetic_atom": 0.0}, {"order": "parallel spins", "energy_meV_per_magnetic_atom": 0}]}, "ground_state": {"method": "r²SCAN", "program": "dft", "energy_above_hull_meV_per_atom": 27}, "notes_on_the_results": {"notes": ["By their coarse meshes of k-points, the list's energies can be several meV off.", "The magnetic order is undecided, since the lowest states are too close to rank with confidence. One of them has opposed spins and no net moment, and the values are for another.", "No state is clearly lower than this one, of those found from 13 collinear starts. The list's distances and energies, per Ce, are from rougher runs with fewer k-points, on the structure relaxed from parallel spins. With the full k-points, and relaxed only where that promised a gain, the best other state lies 0.1 meV per Ce lower. That is so slight that parallel spins are shown by convention. The list leaves out further states, from +12.7 up.", "In r²SCAN, a gap as narrow as this crystal's is often half the real one, or less."]}}